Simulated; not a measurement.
{"formula": "TiTaMn2", "space_group": "Fm-3m", "property": "relaxed structure and formation energy", "method": {"name": "r²SCAN", "program": "dft", "known_error": "On magnetic metals in our tests, it missed measured formation enthalpies by 0.08 eV per atom and volumes by 2% on average. Its competing phases and elements may have used one too. Put on one zero, their energies agreed within 0.13 meV per atom in nine of ten, but about one magnetic run in fifty ended in another state."}, "notes": ["A learned potential took the relaxation's first steps, and DFT finished it. No distortion of lower symmetry was looked for, except any that an order of spins or orbitals brings, so the crystal may be unstable against one.", "The values with spin–orbit coupling rest on a further run, with no atom moved and the spins started along c. All the others leave it out.", "The hull is built from a list of measured and predicted phases of these elements, in the same method. Most of those were relaxed by a learned potential and then loosely by DFT, which in a few left the potential's cell as it was.", "In our tests the cohesive energies of 22 transition metals missed by 0.4 eV per atom on average, and a compound carries its elements' errors in proportion.", "The states at the Fermi level are averaged over about 0.1 eV.", "The formation energy is relative to ω-Ti (lower in r²SCAN than its usual form), bcc Ta and antiferromagnetic δ-Mn (lower in r²SCAN than its usual form).", "Our list of phases has no other structure of this formula, so none was compared.", "The relaxed crystal is itself among the listed phases, one from the Materials Project.", "r²SCAN can give a metal moments that are too large, or that the real one lacks, and can choose the wrong order."], "values": {"formation_energy_eV_per_atom": -0.127, "energy_above_hull_meV_per_atom": 4, "cohesive_energy_eV_per_atom": 4.9, "band_gap_eV": 0.0, "states_at_fermi_level_per_eV_per_atom": 0.51, "unenhanced_sommerfeld_coefficient_mJ_per_K2_per_mol_of_atoms": 1.19, "density_g_per_cm3": 10.32, "volume_Å3_per_atom": 13.63, "magnetic_order": "ferrimagnetic", "kind_of_order_is_decided_in_this_method": true, "net_moment_μB_per_formula_unit": 0.6, "formation_energy_with_spin_orbit_eV_per_atom": -0.133, "band_gap_with_spin_orbit_eV": 0.0, "states_at_fermi_level_with_spin_orbit_per_eV_per_atom": 0.49, "dimensions_of_bonding": 3, "is_polar": false, "nearest_neighbours_Å": {"Ta–Mn": 2.61, "Ti–Mn": 2.61}, "neighbours": {"Ti": "8 Mn at 2.61 Å and 6 Ta at 3.01 Å", "Ta": "8 Mn at 2.61 Å and 6 Ti at 3.01 Å", "Mn": "4 Ti at 2.61 Å, 4 Ta at 2.61 Å and 6 Mn at 3.01 Å"}, "lowest_mixture_of_other_formulas": [{"formula": "TiTa5Mn6", "space_group": "Cmmm", "share_of_atoms": 0.6, "formation_energy_eV_per_atom": -0.135, "structure_is_from": "Alexandria"}, {"formula": "TiMn", "space_group": "Pm-3m", "share_of_atoms": 0.4, "formation_energy_eV_per_atom": -0.124, "structure_is_by_analogy": true}], "energy_above_that_mixture_meV_per_atom": 4}, "structure": {"cell": {"a": 6.019}, "sites": [["Ti", "4a", 0, 0, 0], ["Ta", "4b", 0.5, 0.5, 0.5], ["Mn", "8c", 0.25, 0.25, 0.25]], "relaxed_in": "r²SCAN", "before_relaxation": {"source": "a calculated one from the Open Quantum Materials Database", "space_group": "Fm-3m", "cell": {"a": 6.018}, "sites": [["Ti", "4a", 0, 0, 0], ["Ta", "4b", 0.5, 0.5, 0.5], ["Mn", "8c", 0.25, 0.25, 0.25]]}}, "run_times": {"relaxation_and_ground_state": ["The learned potential PET-OMat, first guess at the structure, which DFT may not use (4 atoms): 19 s on 4 vCPUs (AMD EPYC).", "r²SCAN single point, 7 runs (spin-polarised): from 9 s (4 atoms, 6×6×6 k-mesh) to 39 s (8 atoms, 512 k-points, light settings) on 4 vCPUs (AMD EPYC), summing to 2.7 min.", "r²SCAN relaxation, 3 runs (4 atoms): from 6 s (9×9×9 k-mesh, 5 steps) to 12 s (16×16×16 k-mesh, 4 steps) on 4 vCPUs (AMD EPYC), summing to 26 s.", "r²SCAN relaxation (4 atoms, 16×16×16 k-mesh, spin-polarised, 5 steps): 15 s on 16 vCPUs (AMD EPYC).", "r²SCAN single point, 9 runs (light settings): from 4 s (4 atoms, 9×9×9 k-mesh) to 20 s (8 atoms, 512 k-points, spin-polarised) on 4 vCPUs (AMD EPYC), summing to 1.7 min.", "r²SCAN single point (16 atoms, 256 k-points, spin-polarised, light settings): 30 s on 16 vCPUs (AMD EPYC).", "r²SCAN single point with band energies (4 atoms, 16×16×16 k-mesh, bands at 145 k-points, spin-polarised): 12 s on 4 vCPUs (AMD EPYC).", "r²SCAN single point with density of states (4 atoms, 14×14×14 k-mesh, spin-polarised): 12 s on 4 vCPUs (AMD EPYC).", "r²SCAN+SOC single point with density of states (4 atoms, 14×14×14 k-mesh): 60 s on 16 vCPUs (AMD EPYC).", "Together these used 50 vCPU-minutes."]}}